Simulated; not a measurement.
{"formula": "TiFeSb", "space_group": "F-43m", "property": "surface energy and work function", "of": {"face": "(1 0 0)", "termination": "half a plane of Fe, with TiSb at 1.50 Å beneath it as cut"}, "method": {"name": "r²SCAN on a slab", "program": "dft", "known_error": "In our r²SCAN tests on four faces of Fe and Ni, work functions were 0.25 to 1.0 eV too low, and Fe's mean surface energy matched measurement; other magnets' are untested."}, "notes": ["Those differ slightly, which adds to the error of any difference between the runs, and can by itself fail a check.", "The slab was started in the crystal's magnetic order, and no other was tried at the face.", "The surface stress is rough: in our test on one face of a metal, it went from 0.8 to 1.9 N/m with the mesh and the thickness.", "The moments are sizes, for each element's outermost atoms, however deep those lie. Each is within a sphere whose radius is about 0.4 of its atom's shortest bond, so a change in that bond at the face changes the value by that alone.", "The cut leaves half of one plane on each side, and a face that ends in a whole plane can have very different values.", "The cut breaks 11.1 Fe–Sb (2.60 Å), 11.1 Ti–Fe (2.60 Å) and 11.1 Ti–Sb (3.00 Å) bonds per nm², for the two new faces together.", "The slab is bare and stoichiometric. A learned potential (PET-OMat) chose its cut and starting positions, from which r²SCAN relaxed it. A reconstruction may have been missed, and no other thickness was tried.", "The values leave out spin–orbit coupling.", "The remaining notes are on the crystal's structure and ground state.", "r²SCAN puts the magnetic metals Cr, Fe and Co too low in energy beside many of their compounds, so one that has been made can seem unstable, most of all where that element is among its competing phases.", "r²SCAN can give a metal moments that are too large, or that the real one lacks, and can choose the wrong order."], "values": {"surface_energy_J_per_m2": 1.6, "work_function_eV": 3.31, "tensile_surface_stress_averaged_over_directions_N_per_m": 1.2, "outer_atoms_move_out_from_slab_middle_A": {"Fe": -0.14}, "moment_within_spheres_of_topmost_atoms_μB": {"Fe": 2.71, "Ti": 1.02}, "their_moment_within_spheres_in_the_crystal_μB": {"Fe": 2.04, "Ti": 0.84}}, "structure": {"cell": {"a": 5.997}, "sites": [["Ti", "4a", 0, 0, 0], ["Fe", "4c", 0.25, 0.25, 0.25], ["Sb", "4b", 0.5, 0.5, 0.5]], "relaxed_in": "r²SCAN", "starting_structure": "a calculated one from the Materials Project", "slab": {"atoms": 24, "thickness_A": 12.0, "surface_cell": {"a": 6.0, "b": 6.0, "gamma": 90.0}}}, "ground_state": {"method": "r²SCAN", "program": "dft", "energy_above_hull_meV_per_atom": 22, "magnetic_order": "ferrimagnetic"}, "notes_on_the_results": {"notes": ["Another cut of this face gives 1.6 J/m², as the mean of its two sides."]}, "run_times": {"this_property": ["The learned potential PET-OMat, first guess at the structure, which DFT may not use (3 atoms): 17 s on 4 vCPUs (Intel Xeon).", "The learned potential PET-OMat, screening and relaxations of candidate slabs, 3 runs (at most 96 atoms): from 19 s (1 face) to 54 s (7 faces) on 16 vCPUs (Intel Xeon), summing to 96 s.", "r²SCAN relaxation in a fixed cell, 4 runs (spin-polarised, cell with vacuum): from 26 s (12 atoms, 81 k-points, 4 steps) to 59 s (15 atoms, 63 k-points, 5 steps) on 16 vCPUs (AMD EPYC), summing to 2.7 min.", "r²SCAN single point, 5 runs (spin-polarised): from 26 s (12 atoms, 169 k-points, cell with vacuum) to 85 s (15 atoms, 130 k-points, cell with vacuum) on 16 vCPUs (AMD EPYC), summing to 4.2 min.", "r²SCAN single point, 2 runs (3 atoms, spin-polarised): 1.9 min (3,211 k-points) and 1.9 min (3,718 k-points) on 4 vCPUs (AMD EPYC).", "r²SCAN single point (3 atoms, 4,030 k-points, spin-polarised): 9.5 min on 4 vCPUs (AMD EPYC).", "Together these used 3.2 vCPU-hours.", "These runs were for 4 cuts of its faces together."]}}